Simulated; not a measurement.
{"formula": "Mn4Ir2GaSi", "space_group": "P-4m2", "property": "magnetocrystalline anisotropy and orbital moments", "method": {"name": "r²SCAN with spin–orbit coupling, in the projected form, by second variation, summed by tetrahedra, without the spins' canting", "program": "dft", "known_error": "On 20 ferromagnetic metals in our tests, given their measured structures and orders, it had the measured easy direction for 16 and the anisotropy constant within a factor of two for 10, but another order can reverse its sign. r²SCAN has no unique form for spins that can tilt. On 60 random magnets with small cells, in the DFT code but with smearing, older PAW data and coarser k-meshes, the spin–orbit part in its multicollinear form, which we trust less, differed from the projected form's by a median of 21%, and had the other sign for 6."}, "notes": ["These values belong to the calculated collinear order, which may well not be the real one, and another order would have others.", "With so heavy an element, second variation can be a third off a self-consistent result.", "The anisotropy is for 0 K, and includes the dipolar energy. We haven't tested the orbital moments against measurements.", "The remaining notes are on the crystal's structure and ground state.", "r²SCAN can give a metal moments that are too large, or that the real one lacks, and can choose the wrong order.", "r²SCAN's large moments on Mn made several metals' volumes over 5% too large in our tests."], "caution": "The crystal's structure or ground state is in some doubt; see the notes after the results.", "structure": {"cell": {"a": 3.839, "c": 7.284}, "sites": [["Mn", "1a", 0, 0, 0], ["Mn", "1c", 0.5, 0.5, 0.5], ["Mn", "2g", 0, 0.5, 0.2529], ["Ir", "2g", 0, 0.5, 0.7399], ["Ga", "1b", 0.5, 0.5, 0], ["Si", "1d", 0, 0, 0.5]], "relaxed_in": "r²SCAN", "starting_structure": "a calculated one from the Open Quantum Materials Database"}, "values": {"anisotropy_constant_MJ_per_m3": 3.06, "anisotropy_energy_meV_per_magnetic_atom": 0.51, "easy_axis": "c", "direction_is_clear_of_the_k_point_error": true, "spin_magnetisation_T": 0.11, "orbital_moments_μB": {"spins along c": {"Mn1": 0.045, "Mn2": 0.057, "Mn3": 0.054, "Ir": 0.012, "Ga": 0.002, "Si": 0.006}, "spins along a": {"Mn1": 0.043, "Mn2": 0.046, "Mn3": 0.04, "Ir": -0.01, "Ga": -0.001, "Si": 0.001}}}, "ground_state": {"method": "r²SCAN", "program": "dft", "energy_above_hull_meV_per_atom": 4, "magnetic_order": "ferrimagnetic"}, "notes_on_the_results": {"notes": ["In the calculated order, spins are opposed in all of the Mn2–Mn3 pairs at 2.63 Å and in all of the Mn1–Mn3 pairs at 2.66 Å. An element's sites are numbered as they come in the structure. The real crystal's pattern can be another.", "Spin–orbit coupling is added to the collinear state by second variation. In r²SCAN the spin moments within atomic spheres are Mn1 3.66, Mn2 3.52, Mn3 −3.26, Ir 0.09, Si 0.04 μB.", "The easy axis is c. Spins at right angles to it, along a, cost 0.51 meV per magnetic atom more, so K = 3.06 MJ/m³, to within about 0.21 from the k-points and how they are summed.", "In meV per magnetic atom, the energy along a less that along c is made of +0.56 from spin–orbit coupling in second variation with smearing, −0.01 from removing the smearing and −0.04 from the dipolar fields between the atoms (without a sample's shape). Half the change in each element's spin–orbit energy is Mn +0.12, Ir +0.36, Ga +0.00, Si +0.00. That splits what two elements cause together equally between them, and would add up to the first part if second order were exact.", "Orbital moments are means over a site's atoms, projected on orthogonalised (Löwdin) atomic orbitals, in second variation, and positive where parallel to the atom's spin.", "The anisotropy field 2|K|/M would be 71.9 T and the hardness 18.33, but no field, magnetic hardness or energy product is given as a value where μ₀M is under 0.2 T.", "The dipolar part is summed over the spin density of the run without spin–orbit coupling. It leaves out each atom's field on itself, taking an atom to be all the points that lie nearest to it. With touching spheres as the atoms, it would be −0.03 meV per magnetic atom, in place of −0.04.", "In its projected form, r²SCAN sees the spin density only along the direction that is being tested, so a tilt of the spins away from that direction has no exchange field. Symmetry lets the spins cant when they lie along some of these directions. The projected form leaves out the energy of that canting, which can exceed the whole anisotropy, and reverse its sign.", "The finest k-mesh has 11,664 points. The directions' energies are summed on it by tetrahedra, which have no smearing but converge more slowly with the k-mesh. The density, the spin and orbital moments and the elements' shares have a Gaussian smearing of 0.1 eV. The PAW data and the cutoff, of 627 eV, are the defaults of the DFT code.", "The remaining notes are on the crystal's structure and ground state.", "The crystal's relaxation moved far from the starting structure."]}, "run_times": {"this_property": ["r²SCAN single point (8 atoms, 432 k-points, spin-polarised): 32 s on 4 vCPUs (Intel Xeon).", "NumPy and SciPy, dipolar sum over the spin density: 4 s on 4 vCPUs (Intel Xeon).", "r²SCAN single point with force-theorem magnetic anisotropy, continued from the converged state, 2 runs (8 atoms, 432 k-points, spin-polarised): 5.5 min (3,456-point k-mesh for the non-self-consistent bands) and 11 min (11,664-point k-mesh for the non-self-consistent bands) on 4 vCPUs (Intel Xeon).", "Together these used 69 vCPU-minutes."]}}